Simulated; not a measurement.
{"material": "Ba₀.₅Pb₀.₅Hf₀.₂₅Ge₀.₇₅O₃/KTaO₃ on KTaO₃(001)", "family": "junctions of perovskite oxides", "design": {"substrate": "KTaO3", "face": "001", "first": "Ba0.5Pb0.5Hf0.25Ge0.75O3", "second": "KTaO3"}, "junction": "Ba₀.₅Pb₀.₅Hf₀.₂₅Ge₀.₇₅O₃/KTaO₃ on KTaO₃(001)", "structure": "perovskite", "substrate": "KTaO₃", "face": "(001)", "method": {"program": "dft", "version": "0.2.0 for most permittivities and relaxations of superlattices", "settings": "PAW at 520 eV. Each layer is relaxed in r²SCAN as a strained bulk crystal. Its band edges are those of a dielectric-dependent hybrid, which is PBE0 with its share of exact exchange set once to the inverse of the layer's electronic permittivity in r²SCAN. r²SCAN adds the shifts from a finer k-mesh and from spin–orbit coupling. The potentials at the atoms of an r²SCAN superlattice line up the two layers, whose middles are held while the interfaces relax, and the barriers are the mean of its two interfaces'."}, "check_against_measurements": {"summary": "The barrier for holes was compared with five measured junctions (Schafranek et al., 2011; Treske et al., 2015; Baniecki et al., 2017; Kim et al., 2019; Hoffmann et al., 2026), which are too few for a verdict. Two of the five are photoemission values that their authors think 0.3 and 0.4 eV too small, and two more junctions were left out since laboratories disagree. Its mean error was 0.58 eV in a value, more than the measured values' mean size of 0.34 eV, and 0.43 eV in a change between two junctions, which beats predicting no change (0.73 eV) only through one of the five. Two barriers calculated as 1.1 eV were measured as 0.16 and 0.30 eV, and one calculated as −0.54 eV as 0.15 eV. HSE06, which hadn't been chosen beforehand, did better on the same five, with 0.37 eV in a value and 0.16 eV in a change. The barrier for electrons did worse than predicting no change, with a mean error of 1.2 eV on six junctions, whose values were derived from valence offsets and gaps, or from tunnelling fits that their authors call underestimates (Kim et al., 2017 and 2019; Cho et al., 2021). Alloys and the gaps are unchecked.", "properties": {"barrier for holes": {"bar": "missed, with too few cases, an error in a change of 0.43 eV, against a bar of 0.35 and 0.73 for predicting no change, and an error in a value of 0.58 eV, against a bar of 0.17", "least_change_taken_as_resolved": "0.75 eV"}}, "failed": {"barrier for electrons": "an error in a change of 0.83 eV, against a bar of 0.13 and 0.27 for predicting no change"}}, "warnings": "An alloy is one small ordered cell, the interfaces are undoped, and the atoms don't vibrate. Whether a layer could be grown, or would relax its strain, separate or take another structure, is untested. Each bulk layer keeps a centre of inversion, so a ferroelectric is calculated unpolarised. The superlattice's free planes can polarise. In five junctions with a titanate, barring their moves in the plane changed the r²SCAN line-up by up to 0.05 eV. Relaxed in the DFT code's r²SCAN, eleven alloys' lattice constants lay from 0.1% below to 0.8% above the interpolated ones, so an alloy's strains can be out by that much. Two B cations in equal amounts are in rock-salt order, whose gap may be far from a random alloy's. The layers share an AO plane at one interface and a BO₂ plane at the other, and the barriers are the mean of the two. Those planes leave no charge even where the cations' valences differ, so any electron gas is left out.", "definitions": "The barrier for electrons is the second layer's conduction edge less the first's, and that for holes is the first's valence edge less the second's. Of the four methods, the last is the result, and the only one that the check against measurements speaks of. The substrate only sets the lattice in the plane. Strain is positive under tension, against a lattice that in an alloy is interpolated linearly between calculated ones.", "barriers_from_the_first_layer_into_the_second_eV": {"r²SCAN": {"electrons": -0.01, "holes": 0.458}, "HSE06": {"electrons": -0.005, "holes": 0.619}, "dielectric-dependent hybrid": {"electrons": 0.072, "holes": 0.639}, "that hybrid with spin–orbit coupling": {"electrons": -0.059, "holes": 0.648}}, "calculated_alignment": "between straddling and staggered, as one barrier is under 0.1 eV", "layers": [{"material": "Ba₀.₅Pb₀.₅Hf₀.₂₅Ge₀.₇₅O₃", "is_an_ordered_model_of_an_alloy": true, "strains_along_the_cell_vectors_in_the_plane_percent": [1.13, 1.13], "principal_strains_in_the_plane_percent": [1.13, 1.13], "strain_along_the_growth_percent": -0.69, "mean_bonds_A": {"Hf–O": 2.086, "Ge–O": 1.949}, "mean_B_O_B_angles_degrees": {"in the plane": 178.4, "across the plane": 180.0}, "electronic_permittivity_r2scan": 5.12, "share_of_exact_exchange": 0.195, "orbitals_of_the_edges_r2scan": {"valence": {"O 2p": 0.702, "Ge 4p": 0.014, "Pb 6s": 0.279}, "conduction": {"O 2s": 0.154, "O 2p": 0.238, "Hf 6s": 0.043, "Hf 5d": 0.005, "Ge 4s": 0.541, "Pb 6s": 0.009}}, "gap_eV": {"r²SCAN": 2.179, "HSE06": 2.965, "dielectric-dependent hybrid": 3.211, "that hybrid with spin–orbit coupling": 3.186}, "structure_before_relaxing_A": {"symbols": ["O", "O", "O", "O", "O", "O", "O", "O", "O", "O", "O", "O", "Hf", "Ge", "Ge", "Ge", "Ba", "Pb", "Ba", "Pb"], "cell": [[5.643, 0.0, 0.0], [0.0, 5.643, 0.0], [0.0, 0.0, 7.838023]], "positions": [[1.269675, 1.551825, -0.195958], [4.091175, 1.269675, 0.195958], [1.551825, 4.373325, -0.195958], [4.373325, 4.091175, 0.195958], [0.282139, 0.0, 1.959506], [2.539361, 2.8215, 1.959506], [1.269675, 1.551825, 4.11497], [4.091175, 1.269675, 3.723053], [1.551825, 4.373325, 4.11497], [4.373325, 4.091175, 3.723053], [-0.282139, 0.0, 5.878517], [3.103639, 2.8215, 5.878517], [0.0, 0.0, 0.0], [2.8215, 2.8215, 0.0], [0.0, 0.0, 3.919011], [2.8215, 2.8215, 3.919011], [2.8215, 0.0, 1.959506], [0.0, 2.8215, 1.959506], [2.8215, 0.0, 5.878517], [0.0, 2.8215, 5.878517]]}, "structure_after_relaxing_A": {"symbols": ["O", "O", "O", "O", "O", "O", "O", "O", "O", "O", "O", "O", "Hf", "Ge", "Ge", "Ge", "Ba", "Pb", "Ba", "Pb"], "cell": [[5.643, 0.0, 0.0], [0.0, 5.643, 0.0], [-0.000375, 1e-05, 7.836528]], "positions": [[1.485826, 1.473603, 7.836409], [4.156831, 1.473613, 0.000144], [1.485794, 4.169397, 7.836384], [4.156798, 4.169407, 0.00012], [0.000164, -4.5e-05, 2.071489], [2.82015, 2.821564, 2.044489], [1.373502, 1.437931, 3.918374], [4.269256, 1.438007, 3.918071], [1.373368, 4.205004, 3.918458], [4.269122, 4.20508, 3.918155], [5.642461, 5.5e-05, 5.76504], [2.822475, 2.821446, 5.79204], [0.0, 0.0, 0.0], [2.8215, 2.8215, 0.0], [-0.000188, 5e-06, 3.918264], [2.821312, 2.821505, 3.918264], [2.821595, 0.0, 2.0084], [0.001381, 2.821506, 2.097063], [2.82103, 1e-05, 5.828129], [-0.001756, 2.821504, 5.739466]]}}, {"material": "KTaO₃", "is_an_ordered_model_of_an_alloy": false, "strains_along_the_cell_vectors_in_the_plane_percent": [0.0, 0.0], "principal_strains_in_the_plane_percent": [0.0, 0.0], "strain_along_the_growth_percent": -0.0, "mean_bonds_A": {"Ta–O": 1.995}, "mean_B_O_B_angles_degrees": {"in the plane": 180.0, "across the plane": 180.0}, "electronic_permittivity_r2scan": 4.91, "share_of_exact_exchange": 0.204, "orbitals_of_the_edges_r2scan": {"valence": {"O 2p": 1.0}, "conduction": {"Ta 5d": 1.0}}, "gap_eV": {"r²SCAN": 2.626, "HSE06": 3.579, "dielectric-dependent hybrid": 3.922, "that hybrid with spin–orbit coupling": 3.775}, "structure_before_relaxing_A": {"symbols": ["O", "O", "O", "O", "O", "O", "O", "O", "O", "O", "O", "O", "Ta", "Ta", "Ta", "Ta", "K", "K", "K", "K"], "cell": [[5.643, 0.0, 0.0], [0.0, 5.643, 0.0], [0.0, 0.0, 7.98]], "positions": [[1.269675, 1.551825, -0.19951], [4.091175, 1.269675, 0.19951], [1.551825, 4.373325, -0.19951], [4.373325, 4.091175, 0.19951], [0.282136, 0.0, 1.995], [2.539364, 2.8215, 1.995], [1.269675, 1.551825, 4.18951], [4.091175, 1.269675, 3.79049], [1.551825, 4.373325, 4.18951], [4.373325, 4.091175, 3.79049], [-0.282136, 0.0, 5.985], [3.103636, 2.8215, 5.985], [0.0, 0.0, 0.0], [2.8215, 2.8215, 0.0], [0.0, 0.0, 3.99], [2.8215, 2.8215, 3.99], [2.8215, 0.0, 1.995], [0.0, 2.8215, 1.995], [2.8215, 0.0, 5.985], [0.0, 2.8215, 5.985]]}, "structure_after_relaxing_A": {"symbols": ["O", "O", "O", "O", "O", "O", "O", "O", "O", "O", "O", "O", "Ta", "Ta", "Ta", "Ta", "K", "K", "K", "K"], "cell": [[5.643, 0.0, 0.0], [0.0, 5.643, 0.0], [0.0, 0.0, 7.979833]], "positions": [[1.410542, 1.410984, 7.979311], [4.232042, 1.410516, 0.000522], [1.410958, 4.232484, 7.979311], [4.232458, 4.232016, 0.000522], [0.000791, -5.2e-05, 1.994958], [2.820709, 2.821448, 1.994958], [1.410542, 1.410984, 3.990439], [4.232042, 1.410516, 3.989395], [1.410958, 4.232484, 3.990439], [4.232458, 4.232016, 3.989395], [5.642209, 5.2e-05, 5.984875], [2.822291, 2.821552, 5.984875], [0.0, -0.0, 0.0], [2.8215, 2.8215, 0.0], [0.0, -0.0, 3.989917], [2.8215, 2.8215, 3.989917], [2.821659, -0.000217, 1.994958], [-0.000159, 2.821283, 1.994958], [2.821341, 0.000217, 5.984875], [0.000159, 2.821717, 5.984875]]}}], "superlattice": {"thicknesses_A": {"Ba₀.₅Pb₀.₅Hf₀.₂₅Ge₀.₇₅O₃": 21.6, "KTaO₃": 25.9}, "atoms_held": [1, 3, 6, 8, 11, 14, 17, 20, 23, 26, 29, 31, 34, 36, 39, 42, 45, 48, 51, 53, 56, 59, 63, 66, 70, 73, 76, 79, 82, 85, 89, 92, 95, 98, 102, 105, 108, 111, 115, 118], "structure_before_relaxing_A": {"symbols": ["O", "O", "O", "O", "O", "O", "O", "O", "O", "O", "O", "O", "O", "O", "O", "O", "O", "O", "O", "O", "O", "O", "O", "O", "O", "O", "O", "O", "O", "O", "O", "O", "O", "Hf", "Hf", "Hf", "Ge", "Ge", "Ge", "Ge", "Ge", "Ge", "Ge", "Ge", "Ba", "Ba", "Ba", "Pb", "Pb", "Pb", "Ba", "Ba", "Pb", "Pb", "Pb", "O", "O", "O", "O", "O", "O", "O", "O", "O", "O", "O", "O", "O", "O", "O", "O", "O", "O", "O", "O", "O", "O", "O", "O", "O", "O", "O", "O", "O", "O", "O", "O", "O", "O", "O", "O", "O", "O", "O", "Ta", "Ta", "Ta", "Ta", "Ta", "Ta", "Ta", "Ta", "Ta", "Ta", "Ta", "Ta", "Ta", "K", "K", "K", "K", "K", "K", "K", "K", "K", "K", "K", "K", "K"], "cell": [[5.643, 0.0, 0.0], [0.0, 5.643, 0.0], [-0.001031, 2.8e-05, 47.484909]], "positions": [[1.48517, 1.47362, 47.48479], [1.485826, 1.473603, 7.836409], [1.485451, 1.473613, 15.672937], [4.156456, 1.473623, 7.836672], [4.156081, 1.473633, 15.6732], [1.485138, 4.169414, 47.484765], [1.485794, 4.169397, 7.836384], [1.485419, 4.169407, 15.672912], [4.156423, 4.169417, 7.836648], [4.156048, 4.169427, 15.673176], [0.000164, 5.642955, 2.071489], [-0.000211, 5.642965, 9.908017], [5.642414, 5.642975, 17.744545], [2.82015, 2.821564, 2.044489], [2.819775, 2.821574, 9.881017], [2.8194, 2.821584, 17.717545], [1.373502, 1.437931, 3.918374], [1.373127, 1.437941, 11.754902], [1.372752, 1.437951, 19.59143], [4.269256, 1.438007, 3.918071], [4.268881, 1.438017, 11.754599], [4.268506, 1.438027, 19.591127], [1.373368, 4.205004, 3.918458], [1.372993, 4.205014, 11.754986], [1.372618, 4.205024, 19.591514], [4.269122, 4.20508, 3.918155], [4.268747, 4.20509, 11.754683], [4.268372, 4.2051, 19.591211], [5.642461, 5.5e-05, 5.76504], [5.642086, 6.5e-05, 13.601568], [2.822475, 2.821446, 5.79204], [2.8221, 2.821456, 13.628568], [2.821725, 2.821466, 21.465096], [0.0, -0.0, -0.0], [5.642625, 1e-05, 7.836528], [5.64225, 2e-05, 15.673056], [2.821125, 2.82151, 7.836528], [2.82075, 2.82152, 15.673056], [5.642812, 5e-06, 3.918264], [5.642437, 1.5e-05, 11.754792], [5.642062, 2.5e-05, 19.59132], [2.821312, 2.821505, 3.918264], [2.820937, 2.821515, 11.754792], [2.820562, 2.821525, 19.59132], [2.821595, 5.643, 2.0084], [2.82122, 1e-05, 9.844928], [2.820845, 2e-05, 17.681456], [0.001381, 2.821506, 2.097063], [0.001006, 2.821516, 9.933591], [0.000631, 2.821526, 17.770119], [2.82103, 1e-05, 5.828129], [2.820655, 2e-05, 13.664657], [5.641244, 2.821504, 5.739466], [5.640869, 2.821514, 13.575994], [5.640494, 2.821524, 21.412522], [1.409511, 1.411011, 23.544888], [1.409511, 1.411011, 31.524721], [1.409511, 1.411012, 39.504554], [4.231011, 1.410544, 23.545932], [4.231011, 1.410544, 31.525765], [4.231011, 1.410544, 39.505598], [4.232042, 1.410516, 0.000522], [1.409927, 4.232512, 23.544888], [1.409927, 4.232512, 31.524721], [1.409927, 4.232512, 39.504554], [4.231427, 4.232044, 23.545932], [4.231427, 4.232044, 31.525765], [4.231427, 4.232044, 39.505598], [4.232458, 4.232016, 0.000522], [-0.00024, 5.642976, 25.540368], [-0.00024, 5.642976, 33.520201], [-0.00024, 5.642976, 41.500034], [2.819678, 2.821476, 25.540368], [2.819678, 2.821476, 33.520201], [2.819678, 2.821476, 41.500034], [1.409511, 1.411011, 27.535849], [1.409511, 1.411011, 35.515682], [1.409511, 1.411011, 43.495515], [4.231011, 1.410544, 27.534805], [4.231011, 1.410544, 35.514638], [4.231011, 1.410544, 43.494471], [1.409927, 4.232512, 27.535849], [1.409927, 4.232512, 35.515682], [1.409927, 4.232512, 43.495515], [4.231427, 4.232044, 27.534805], [4.231427, 4.232044, 35.514638], [4.231427, 4.232044, 43.494471], [5.641178, 7.9e-05, 21.550452], [5.641178, 7.9e-05, 29.530285], [5.641178, 7.9e-05, 37.510118], [5.641178, 7.9e-05, 45.489951], [2.82126, 2.82158, 29.530285], [2.82126, 2.82158, 37.510118], [2.82126, 2.82158, 45.489951], [5.641969, 2.7e-05, 23.54541], [5.641969, 2.7e-05, 31.525243], [5.641969, 2.7e-05, 39.505076], [2.820469, 2.821527, 23.54541], [2.820469, 2.821527, 31.525243], [2.820469, 2.821527, 39.505076], [2.8215, 2.8215, -0.0], [5.641969, 2.7e-05, 27.535327], [5.641969, 2.7e-05, 35.51516], [5.641969, 2.7e-05, 43.494993], [2.820469, 2.821527, 27.535327], [2.820469, 2.821527, 35.51516], [2.820469, 2.821527, 43.494993], [2.820628, 5.64281, 25.540368], [2.820628, 5.64281, 33.520201], [2.820628, 5.64281, 41.500034], [5.64181, 2.82131, 25.540368], [5.64181, 2.82131, 33.520201], [5.64181, 2.821311, 41.500034], [2.82031, 0.000244, 21.550452], [2.82031, 0.000244, 29.530285], [2.82031, 0.000244, 37.510118], [2.82031, 0.000244, 45.489951], [5.642128, 2.821744, 29.530285], [5.642128, 2.821745, 37.510118], [-0.000872, 2.821745, 45.489951]]}, "structure_after_relaxing_A": {"symbols": ["O", "O", "O", "O", "O", "O", "O", "O", "O", "O", "O", "O", "O", "O", "O", "O", "O", "O", "O", "O", "O", "O", "O", "O", "O", "O", "O", "O", "O", "O", "O", "O", "O", "Hf", "Hf", "Hf", "Ge", "Ge", "Ge", "Ge", "Ge", "Ge", "Ge", "Ge", "Ba", "Ba", "Ba", "Pb", "Pb", "Pb", "Ba", "Ba", "Pb", "Pb", "Pb", "O", "O", "O", "O", "O", "O", "O", "O", "O", "O", "O", "O", "O", "O", "O", "O", "O", "O", "O", "O", "O", "O", "O", "O", "O", "O", "O", "O", "O", "O", "O", "O", "O", "O", "O", "O", "O", "O", "O", "Ta", "Ta", "Ta", "Ta", "Ta", "Ta", "Ta", "Ta", "Ta", "Ta", "Ta", "Ta", "Ta", "K", "K", "K", "K", "K", "K", "K", "K", "K", "K", "K", "K", "K"], "cell": [[5.643, 0.0, 0.0], [0.0, 5.643, 0.0], [-0.001031, 2.8e-05, 47.484909]], "positions": [[1.451773, 1.436391, 47.550467], [1.485826, 1.473603, 7.836409], [1.486839, 1.472656, 15.691888], [4.156456, 1.473623, 7.836672], [4.154534, 1.472784, 15.691814], [1.451741, 4.206643, 47.550442], [1.485794, 4.169397, 7.836384], [1.486807, 4.170364, 15.691863], [4.156423, 4.169417, 7.836648], [4.154501, 4.170276, 15.69179], [0.000898, 5.642955, 2.116533], [-0.000211, 5.642965, 9.908017], [5.641493, 5.642975, 17.783218], [2.826089, 2.821564, 2.098886], [2.819775, 2.821574, 9.881017], [2.821799, 2.821584, 17.747261], [1.37871, 1.445367, 3.952631], [1.373127, 1.437941, 11.754902], [1.357977, 1.45797, 19.631917], [4.266144, 1.445819, 3.951594], [4.268881, 1.438017, 11.754599], [4.282559, 1.457787, 19.632343], [1.378576, 4.197568, 3.952715], [1.372993, 4.205014, 11.754986], [1.357843, 4.185005, 19.632001], [4.26601, 4.197268, 3.951678], [4.268747, 4.20509, 11.754683], [4.282425, 4.18534, 19.632427], [5.642978, 5.5e-05, 5.776234], [5.642086, 6.5e-05, 13.601568], [2.820829, 2.821446, 5.828021], [2.8221, 2.821456, 13.628568], [2.819403, 2.821466, 21.506666], [-0.000422, -0.0, -0.020256], [5.642625, 1e-05, 7.836528], [5.642268, 2e-05, 15.696538], [2.821125, 2.82151, 7.836528], [2.820547, 2.82152, 15.690498], [5.64325, 5e-06, 3.936595], [5.642437, 1.5e-05, 11.754792], [5.641954, 2.5e-05, 19.653113], [2.818591, 2.821505, 3.960835], [2.820937, 2.821515, 11.754792], [2.819993, 2.821525, 19.619552], [2.820512, 5.643, 2.04423], [2.82122, 1e-05, 9.844928], [2.820593, 2e-05, 17.746967], [-0.01039, 2.821506, 2.187937], [0.001006, 2.821516, 9.933591], [-0.002883, 2.821526, 17.771987], [2.821828, 1e-05, 5.844752], [2.820655, 2e-05, 13.664657], [5.643301, 2.821504, 5.786534], [5.640869, 2.821514, 13.575994], [5.642197, 2.821524, 21.295928], [1.409744, 1.41059, 23.519849], [1.409511, 1.411011, 31.524721], [1.411269, 1.412714, 39.495214], [4.229438, 1.409887, 23.519681], [4.231011, 1.410544, 31.525765], [4.229418, 1.412162, 39.495509], [4.195002, 1.438953, 0.067374], [1.41016, 4.232933, 23.519849], [1.409927, 4.232512, 31.524721], [1.411685, 4.23081, 39.495214], [4.229854, 4.232701, 23.519681], [4.231427, 4.232044, 31.525765], [4.229834, 4.230426, 39.495509], [4.195418, 4.203579, 0.067374], [-0.001539, 5.642976, 25.508213], [-0.00024, 5.642976, 33.520201], [-0.000751, 5.642976, 41.4749], [2.819773, 2.821476, 25.507614], [2.819678, 2.821476, 33.520201], [2.821056, 2.821476, 41.487557], [1.408299, 1.410733, 27.513675], [1.409511, 1.411011, 35.515682], [1.414198, 1.414987, 43.469859], [4.230398, 1.410101, 27.513395], [4.231011, 1.410544, 35.514638], [4.228026, 1.414496, 43.470255], [1.408715, 4.23279, 27.513675], [1.409927, 4.232512, 35.515682], [1.414614, 4.228536, 43.469859], [4.230814, 4.232487, 27.513395], [4.231427, 4.232044, 35.514638], [4.228442, 4.228092, 43.470255], [5.641901, 7.9e-05, 21.517871], [5.640946, 7.9e-05, 29.517475], [5.641178, 7.9e-05, 37.510118], [5.643498, 7.9e-05, 45.423551], [2.820229, 2.82158, 29.517492], [2.82126, 2.82158, 37.510118], [2.821366, 2.82158, 45.486092], [5.640896, 2.7e-05, 23.514812], [5.641969, 2.7e-05, 31.525243], [5.641958, 2.7e-05, 39.505015], [2.819552, 2.821527, 23.500771], [2.820469, 2.821527, 31.525243], [2.820645, 2.821527, 39.488051], [2.820108, 2.8215, -0.054587], [5.64133, 2.7e-05, 27.517695], [5.641969, 2.7e-05, 35.51516], [5.640596, 2.7e-05, 43.487403], [2.8199, 2.821527, 27.51074], [2.820469, 2.821527, 35.51516], [2.81914, 2.821527, 43.451639], [2.819469, 5.64281, 25.512189], [2.820628, 5.64281, 33.520201], [2.820338, 5.64281, 41.482406], [5.641138, 2.82131, 25.508771], [5.64181, 2.82131, 33.520201], [5.641891, 2.821311, 41.483221], [2.820127, 0.000244, 21.496465], [2.820128, 0.000244, 29.518263], [2.82031, 0.000244, 37.510118], [2.820068, 0.000244, 45.462522], [5.641718, 2.821744, 29.518061], [5.642128, 2.821745, 37.510118], [-0.00154, 2.821745, 45.481369]]}}, "run_times": ["r²SCAN relaxation of a strained layer in the DFT code, 4 runs (20 atoms): 20 to 120 s each on 16 vCPUs (AMD EPYC, Intel Xeon).", "r²SCAN bands and permittivity of a strained layer in the DFT code, 2 runs (20 atoms): 50 to 91 s each on 16 vCPUs (AMD EPYC).", "r²SCAN, HSE06, dielectric-dependent hybrid and spin–orbit levels of a strained layer in the DFT code, 2 runs (20 atoms): 105 to 199 s each on 16 vCPUs (AMD EPYC).", "r²SCAN relaxation of the superlattice (120 atoms): 356 s on 16 vCPUs (Intel Xeon)."]}